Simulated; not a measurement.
{"formula": "C10H13Cl3N4Ni", "space_group": "Cc", "property": "band gap", "method": {"name": "HSE06, without phonons or spin–orbit coupling", "program": "dft", "known_error": "In our tests on 44 magnetic insulators of 3d metals, HSE06 missed the measured gap, mostly an edge of absorption, by 0.7 eV on average, and was usually too wide."}, "notes": ["Excitations within a partly filled d shell can absorb light far below this gap.", "Coordinates of k are in the reciprocal axes of the conventional cell.", "The remaining notes are on the crystal's structure and ground state.", "r²SCAN+rVV10 can choose the wrong magnetic order, or give one to a crystal that really has none."], "caution": "The crystal's structure or ground state is in some doubt; see the notes after the results.", "structure": {"cell": {"a": 12.698, "b": 8.04, "c": 13.63, "beta": 105.13}, "sites": [["Ni", "4a", -0.0009, 0.1767, -0.0067], ["C", "4a", 0.006, 0.4557, 0.1204], ["C", "4a", 0.026, 0.442, 0.7039], ["C", "4a", 0.0496, 0.2171, 0.2196], ["C", "4a", 0.0606, 0.4851, 0.3001], ["C", "4a", 0.0718, 0.3156, 0.3083], ["C", "4a", 0.2407, 0.2189, 0.5939], ["C", "4a", 0.2483, 0.3881, 0.5862], ["C", "4a", 0.2692, 0.1403, 0.6893], ["C", "4a", 0.2845, 0.4847, 0.6747], ["C", "4a", 0.3049, 0.2361, 0.774], ["N", "4a", 0.0182, 0.2884, 0.1264], ["N", "4a", 0.058, 0.0504, 0.2267], ["N", "4a", 0.2949, 0.351, 0.1737], ["N", "4a", 0.3112, 0.4035, 0.7653], ["H", "4a", 0.0145, 0.3092, 0.6936], ["H", "4a", 0.0421, 0.0198, 0.6629], ["H", "4a", 0.0778, 0.4378, 0.8675], ["H", "4a", 0.0931, 0.0027, 0.7945], ["H", "4a", 0.0957, 0.2537, 0.3813], ["H", "4a", 0.2143, 0.1436, 0.5262], ["H", "4a", 0.2297, 0.4511, 0.5135], ["H", "4a", 0.2645, 0.007, 0.6966], ["H", "4a", 0.2714, 0.2902, 0.1063], ["H", "4a", 0.3179, 0.2857, 0.2398], ["H", "4a", 0.3299, 0.1882, 0.8507], ["H", "4a", 0.3402, 0.469, 0.8309], ["H", "4a", 0.4785, -0.006, 0.5441], ["Cl", "4a", 0.1647, 0.1614, 0.9633], ["Cl", "4a", 0.3537, 0.1911, 0.3941], ["Cl", "4a", 0.4532, 0.4073, -0.0002]], "relaxed_in": "r²SCAN+rVV10", "starting_structure": "a measured one from the Crystallography Open Database"}, "values": {"band_gap_eV": 3.1, "gap_type": "direct", "valence_top_at": "zone-boundary point k = (0.5, 0.5, −0.5)", "conduction_bottom_at": "zone-boundary point k = (0.5, 0.5, −0.5)", "least_direct_gap_eV": 3.1}, "ground_state": {"method": "r²SCAN+rVV10", "program": "dft", "energy_above_hull_meV_per_atom": 180, "band_gap_eV": 1.58, "magnetic_order": "ferromagnetic", "kind_of_order_is_decided_in_this_method": false}, "notes_on_the_results": {"notes": ["Both edges belong to the minority spin.", "The remaining notes are on the crystal's structure and ground state.", "The magnetic order is undecided, since the lowest states are too close to rank with confidence. The spins lie 7.4 Å or more apart and hardly couple, so they would be paramagnetic at all but the lowest temperatures."]}, "run_times": {"this_property": ["HSE06 single point with band energies (62 atoms, 15 k-points, bands at 5 k-points, spin-polarised): 2.5 min on 32 vCPUs (Intel Xeon)."]}}